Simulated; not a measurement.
{"formula": "V12CuAl3", "space_group": "Pmmm", "property": "orbital make-up of the electronic states", "method": {"name": "r²SCAN, with Löwdin's projections of the states", "program": "our DFT code", "known_error": "In our tests on 61 crystals, our DFT code and VASP agreed within 0.05 eV on a centre and 1 point on a share nine times in ten, but another choice of orbitals often changes a share by 10 to 60% of itself, and typically moves a centre by 0.1 eV, or by 0.3 for an early metal's d and 0.7 for a metal's p."}, "notes": ["Our DFT code projects the states on free atoms' orbitals, made orthogonal by Löwdin's method, and our own script averages over energy, so counts and shares are approximate.", "A shell's centre is the mean energy of the middle 80% of its filled states, over all its element's atoms, and its marks are the means around their 10% and 90% points. Its count includes its share of the bonds, so a formally empty shell has one too.", "Energies are from the Fermi level, and states are counted down to −12 eV, or −17 for V 3d and Al 3p. A shell may have gaps between its marks, so its centre is a mean and needn't be a level. Weight in a distant band can pull a mark far out, and the centre too.", "Densities of states are of both spins, and are converged to about 5%, except beside narrow peaks and in dips. Those at the Fermi level are averaged over about 0.1 eV, so beside a steep edge they take in its tail.", "The rest of the states lies in shells that aren't named, such as most elements' outer s, or in no orbital, as between the atoms. Most metals' empty p shells aren't projected on, so their neighbours' counts and shares take in part of that weight.", "The remaining notes are on the crystal's structure and ground state.", "r²SCAN can give a metal moments that are too large, or that the real one lacks, and can choose the wrong order."], "caution": "The crystal's structure or ground state is in some doubt; see the notes after the results.", "values": {"filled_shells": {"V 3d": {"electrons_per_atom": 4.0, "centre_eV": -1.49, "lower_mark_eV": -3.4, "upper_mark_eV": -0.3}, "Cu 3d": {"electrons_per_atom": 9.6, "centre_eV": -3.84, "lower_mark_eV": -4.2, "upper_mark_eV": -2.6}, "Al 3p": {"electrons_per_atom": 2.6, "centre_eV": -2.7, "lower_mark_eV": -4.7, "upper_mark_eV": -0.9}}, "states_at_the_fermi_level_per_eV_per_atom": 1.14, "mean_states_per_eV_per_atom_in_ranges_from_the_fermi_level": {"−1.5 to 0 eV": 1.26, "−0.3 to 0 eV": 1.17, "0 to 0.3 eV": 1.14, "0 to 1.5 eV": 0.82}, "shares_at_the_fermi_level_percent": {"V 3d": 85, "Al 3p": 4, "Cu 3d": 1, "the rest": 10}, "states_at_the_fermi_level_per_eV_per_atom_of_its_element": {"V 3d": 1.29, "Cu 3d": 0.22, "Al 3p": 0.25}}, "structure": {"cell": {"a": 4.773, "b": 4.781, "c": 9.566}, "sites": [["V", "2m", 0, 0.2535, 0], ["V", "2n", 0, 0.2479, 0.5], ["V", "2s", 0.5, 0, 0.1188], ["V", "2s", 0.5, 0, 0.3692], ["V", "4x", 0.251, 0.5, 0.2467], ["Cu", "1f", 0.5, 0.5, 0], ["Al", "1h", 0.5, 0.5, 0.5], ["Al", "2q", 0, 0, 0.2498]], "relaxed_in": "r²SCAN", "starting_structure": "a calculated one from the Alexandria database"}, "ground_state": {"method": "r²SCAN", "program": "our DFT code", "energy_above_hull_meV_per_atom": 84, "magnetic_order": "antiferromagnetic"}, "notes_on_the_results": {"notes": ["Within 1.5 eV of the Fermi level the density of states, per eV and atom and averaged over about 0.1 eV, is highest (1.91) at −1.45 eV. It stays above half of that from −2.18 to −0.78 eV, which reaches beyond those 1.5 eV. Within 1.5 eV of the Fermi level it is lowest (0.52) at +0.70 eV.", "The remaining notes are on the crystal's structure and ground state.", "In its magnetic order, a distortion shifts atoms by up to 0.03 Å, which is averaged out in the structure that is given."]}, "run_times": {"this_property": ["Our DFT code, r²SCAN single point with density of states (32 atoms, 128 k-points, 686-point k-mesh for the density of states, spin-polarised): 21 min on 16 vCPUs (Intel Xeon)."]}}